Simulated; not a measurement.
{"property": "hyperfine couplings of a paramagnetic defect, as ESR and ENDOR would see them", "host": "crystalline InGaZnO₄, with Ga and Zn ordered in rows", "formula": "InGaZnO4", "defect": "Co on a site of Ga", "symbol": "Co_Ga", "charge": 0, "spin_S": "2", "method": "Every coupling is calculated by DFT, and not measured, in the plane-wave PAW program VASP 6.6.1 (a patched build), with the tensors as in Szász, Hornos, Marsman and Gali (Phys. Rev. B 88, 075202). Each is under its method's name: the screened hybrid HSE06; DD-PBE0, an unscreened hybrid with a share of 1/ε∞ = 0.247 of exact exchange (with ε∞ from r²SCAN in our DFT code); the meta-GGA r²SCAN; or the GGA PBEsol. With less exact exchange a trapped carrier tends to spread further. The cell has 168 sites, on r²SCAN's lattice from our DFT code, with the Γ point alone, a cutoff of 405 eV and the PAW files Co_pv, Ga_d_GW, In_d, O and Zn_GW. The starting structure and the spin came from an earlier search over sites, shapes and spins, in r²SCAN and HSE06 in our DFT code. HSE06 relaxed it at that spin, aiming at forces under 0.05 eV/Å. Each method was then made self-consistent at that one structure and spin, from HSE06's orbitals. The contact term includes VASP's perturbative term for the core's polarisation at Co and O, which VASP finds with a GGA's potential in every method. It leaves out the frozen core's polarisation at Ga, In and Zn. No zero-field splitting is given, since this method can't give one for spins on heavier atoms or on separate anions. The calculation is scalar-relativistic, with no spin–orbit coupling, and so has no g shift and no orbital term. It has no vibrations either. Nuclear spins, moments and abundances are from EasySpin's table, after Stone (IAEA INDC(NDS)-0658 and 0650). For Zn the quadrupole moment is from Stone's later table (INDC(NDS)-0833).", "lab_check": "For transition-metal guests' own nuclei, the method missed its check against 28 measured couplings: HSE06's median error in a coupling's size was 39%, with 8 within 30%. DD-PBE0's was 39%, r²SCAN's 51% and PBEsol's 48%. Even the 16 d³ and d⁵ ions of V to Fe, which have little orbital moment, were all too small in size in HSE06, by 30 to 57%. The 5 d⁷ and d⁸ ions of Co, Ni and Cu, whose orbital term is left out, were all too large, by 15 to 216%. For nuclei other than transition-metal guests' own, the method passed its check against 73 measured couplings of 45 centres: HSE06's median error in a coupling's size was 7%, with 65 within 30%. DD-PBE0's was 7%, r²SCAN's 10% and PBEsol's 19%. HSE06's median error in 16 measured quadrupole couplings' sizes was 8%, and 58 of 71 centres had the point group of their source's model. Signs weren't checked, and many of the measured values were read from abstracts or from others' tables. Another 8 measured centres have no finished calculation.", "known_error": "In tests in HSE06 on a few centres, the largest coupling of the atom with the most spin changed by up to 7% in a cell twice as large (5 centres, in SiC, AlN, Si₃N₄ and HfO₂), by up to 3% with a higher cutoff and finer grids (9 centres), and by under 1% when relaxed further (10). In the first two of those tests, weaker couplings changed by up to 11% and 6%. All of those were at the Γ point. For five more centres in smaller cells of InGaZnO₄, In₂O₃ and ZnO, three of them at a mean-value point, the higher cutoff and finer grids changed none by over 4%. In narrower gaps the spin reaches further, and the errors are larger: for Se⁺ in Si, in PBEsol, 512 sites on a mesh changed the nearest Si's coupling by about 20%, and a weaker one by over a factor of two. Each PAW file was tested on a few small radicals or free ions, against all-electron X2C in PySCF in the same functional, with the coupling's operator by our own code. Each isotope below has VASP's error in a for the worst test with s-like spin, and for the worst with pure p or d spin, whose a comes from polarisation alone, where there was such a test. Those errors are percentages of the all-electron HSE06 value, and a positive one lies on the side away from zero. With p or d spin, much of r²SCAN's and PBEsol's difference from HSE06 in a is this error in the core's treatment, so b and the atoms' spins compare the functionals more fairly. The field gradients weren't tested in that way. Quadrupole couplings of B, Zn, Ga, Ge and In may be somewhat off. Searching 47 defects again, with three times the random moves, found a state that was over 0.1 eV lower at 5 of their 154 stable charges (3%), all in oxides.", "definitions": "Couplings are for H = S·A·I, with the state's whole spin S, and include the sign of the isotope's magnetic moment. The isotropic part a is the contact term. The axial part b is half of the dipolar principal value of largest size, so an axial tensor has a + 2b along its axis and a − b across it. At g = 2, 28.0 MHz splits a line by 1 mT. Vzz is the electric field gradient's principal value of largest size, and η is |Vxx − Vyy|/|Vzz|. In the methods other than HSE06, b and Vzz are from the principal values whose axes lie nearest to HSE06's. An atom's spin is the net spin, in electrons, of all the space that is nearer to it than to any other atom, so a vacancy's is shared among its neighbours. The parts by angular momentum are those within its PAW sphere, which misses much of a diffuse orbital and can take in some of a neighbour's. Places are in Å from the defect's middle. They and the axes are in the Cartesian frame of the primitive cell below. A small v is a vacancy.", "notes": ["Another state, with S = 1, was relaxed too, and in HSE06 lies 0.17 eV above this one.", "Spin lies in the d shell of Co. Except in high-spin d⁵ and octahedral d³, the missing orbital term can change its couplings by up to a factor of three, or even their sign."], "structure_in_HSE06": {"in_words": "One Co lies on a 5-fold site of Ga, with 5 O at 1.87 to 2.16 Å.", "atoms_as_element_x_y_z_spin": ["Co 0.00 0.00 0.00 3.17", "O 0.10 -1.86 -0.16 0.19", "O -1.56 1.02 -0.16 0.19", "O 1.63 0.95 -0.32 0.16", "O 0.03 0.02 1.98 0.12", "O 0.05 0.03 -2.16 0.07"]}, "spin_on_all_atoms_by_element": {"HSE06": {"Co": 3.17, "Ga": 0.01, "In": 0.0, "O": 0.79, "Zn": 0.03}, "DD-PBE0": {"Co": 3.17, "Ga": 0.01, "In": 0.0, "O": 0.79, "Zn": 0.03}, "r²SCAN": {"Co": 3.03, "Ga": 0.01, "In": 0.0, "O": 0.91, "Zn": 0.04}, "PBEsol": {"Co": 2.89, "Ga": 0.02, "In": 0.01, "O": 1.02, "Zn": 0.06}}, "isotopes": {"⁵⁹Co": {"I": "7/2", "γ/2π_MHz/T": 10.077, "Q_barn": 0.42, "natural_abundance_percent": 100.0, "tests_on_radicals": {"with pure d spin": {"all_electron_a_in_HSE06_MHz": -307, "VASP's_error_percent": {"HSE06": 6, "r²SCAN": 34, "PBEsol": 7}}}}, "¹⁷O": {"I": "5/2", "γ/2π_MHz/T": -5.774, "Q_barn": -0.0256, "natural_abundance_percent": 0.038, "tests_on_radicals": {"with s-like spin": {"all_electron_a_in_HSE06_MHz": -275, "VASP's_error_percent": {"HSE06": 3, "r²SCAN": 15, "PBEsol": 6}}, "with pure p spin": {"all_electron_a_in_HSE06_MHz": -58.8, "VASP's_error_percent": {"HSE06": 5, "r²SCAN": 69, "PBEsol": 19}}, "VASP's_error_in_b_in_HSE06_percent": 2}}, "⁶⁹Ga": {"I": "3/2", "γ/2π_MHz/T": 10.248, "Q_barn": 0.171, "natural_abundance_percent": 60.108, "tests_on_radicals": {"with s-like spin": {"all_electron_a_in_HSE06_MHz": 1783, "VASP's_error_percent": {"HSE06": -1, "r²SCAN": -3, "PBEsol": 0}}, "with pure p spin": {"all_electron_a_in_HSE06_MHz": -310, "VASP's_error_percent": {"HSE06": 22, "r²SCAN": 31, "PBEsol": 5}}, "VASP's_error_in_b_in_HSE06_percent": -2}}, "¹¹⁵In": {"I": "9/2", "γ/2π_MHz/T": 9.386, "Q_barn": 0.77, "natural_abundance_percent": 95.71, "tests_on_radicals": {"with s-like spin": {"all_electron_a_in_HSE06_MHz": 3007, "VASP's_error_percent": {"HSE06": -3, "r²SCAN": 0, "PBEsol": 1}}, "with pure p spin": {"all_electron_a_in_HSE06_MHz": -489, "VASP's_error_percent": {"HSE06": -3, "r²SCAN": 2, "PBEsol": -2}}, "VASP's_error_in_b_in_HSE06_percent": 0}}, "⁶⁷Zn": {"I": "5/2", "γ/2π_MHz/T": 2.669, "Q_barn": 0.122, "natural_abundance_percent": 4.1, "tests_on_radicals": {"with s-like spin": {"all_electron_a_in_HSE06_MHz": 577, "VASP's_error_percent": {"HSE06": -2, "r²SCAN": -1, "PBEsol": 0}}, "VASP's_error_in_b_in_HSE06_percent": 3}}}, "about_the_shells": "No symmetry was imposed on the runs. The approximate point group has those of the crystal's operations that keep the nearby atoms within 0.07 Å (0.2 Å in a flexible network, if its bonds match), and the main spins and their couplings within 15%, in HSE06 or on a mesh if one was run. Spins and tensors are averaged over it, since the supercell and its k-point often have less symmetry than the defect. Where they split like nuclei by more than that, the group found is too low. A shell is the nuclei of one element that lie about as far from the defect's middle and whose principal values match within about 5% of the largest, by symmetry or by chance. Its values are their mean, and its place, neighbours and axis are those of one of them. Only the defect's own atoms, those with the most spin and the most strongly coupled are given, and none that lies nearly as close to the defect's image in the next cell. The values are for one frozen structure, whose spin can be gathered on fewer atoms than ESR finds. A real centre that hops or tunnels between like distortions shows their average, and one on another of the host's sites may differ.", "approximate_point_group": "Cs", "shells": [{"nucleus": "⁵⁹Co", "count": 1, "role": "the defect's own and the one with the most spin in HSE06", "place_Å": "0.00 0.00 0.00", "neighbours": "5 O at 1.87 to 2.16 Å", "spin_on_each_atom": {"HSE06": 3.174, "DD-PBE0": 3.172, "r²SCAN": 3.032, "PBEsol": 2.885}, "spin_in_its_sphere_in_HSE06": {"p": 0.043, "d": 3.092}, "isotropic_a_MHz": {"HSE06": -159, "DD-PBE0": -159, "r²SCAN": -131, "PBEsol": -117}, "core's_part_of_a_in_HSE06_MHz": -203, "axial_b_MHz": {"HSE06": 43.9, "DD-PBE0": 43.9, "r²SCAN": 38.5, "PBEsol": 37.4}, "principal_values_in_HSE06_MHz": [-229, -177, -71.1], "axis_of_b_in_HSE06": "-0.50 0.87 0.00", "quadrupole_coupling_eQVzz/h_MHz": {"HSE06": 181, "DD-PBE0": 181, "r²SCAN": 153, "PBEsol": 149}, "η_in_HSE06": 0.62}, {"nucleus": "¹⁷O", "count": 1, "place_Å": "1.63 0.95 -0.32", "from_the_nearest_atom_with_the_most_spin_Å": 1.91, "neighbours": "1 Co at 1.91 Å, 2 Zn at 1.98 Å and 1 Ga at 2.10 Å", "spin_on_each_atom": {"HSE06": 0.16, "DD-PBE0": 0.16, "r²SCAN": 0.177, "PBEsol": 0.195}, "spin_in_its_sphere_in_HSE06": {"s": 0.008, "p": 0.135}, "isotropic_a_MHz": {"HSE06": -15.4, "DD-PBE0": -15.4, "r²SCAN": -17.9, "PBEsol": -14.2}, "core's_part_of_a_in_HSE06_MHz": 5.66, "axial_b_MHz": {"HSE06": -4.12, "DD-PBE0": -4.13, "r²SCAN": -3.98, "PBEsol": -4.08}, "principal_values_in_HSE06_MHz": [-23.7, -14.9, -7.67], "quadrupole_coupling_eQVzz/h_MHz": {"HSE06": 2.45, "DD-PBE0": 2.46, "r²SCAN": 2.49, "PBEsol": 2.58}, "η_in_HSE06": 0.36}, {"nucleus": "¹⁷O", "count": 2, "place_Å": "0.10 -1.86 -0.16", "from_the_nearest_atom_with_the_most_spin_Å": 1.87, "neighbours": "1 Co at 1.87 Å, 1 Ga at 1.89 Å and 1 Zn at 2.01 Å", "spin_on_each_atom": {"HSE06": 0.19, "DD-PBE0": 0.19, "r²SCAN": 0.216, "PBEsol": 0.233}, "spin_in_its_sphere_in_HSE06": {"s": 0.009, "p": 0.156}, "isotropic_a_MHz": {"HSE06": -16.6, "DD-PBE0": -16.6, "r²SCAN": -19.6, "PBEsol": -15.0}, "core's_part_of_a_in_HSE06_MHz": 6.54, "axial_b_MHz": {"HSE06": -3.33, "DD-PBE0": -3.33, "r²SCAN": -3.15, "PBEsol": -2.52}, "principal_values_in_HSE06_MHz": [-23.3, -14.8, -11.8], "axis_of_b_in_HSE06": "0.08 0.99 0.15", "quadrupole_coupling_eQVzz/h_MHz": {"HSE06": 4.58, "DD-PBE0": 4.58, "r²SCAN": 4.24, "PBEsol": 3.88}, "η_in_HSE06": 0.37}, {"nucleus": "¹⁷O", "count": 1, "place_Å": "0.03 0.02 1.98", "from_the_nearest_atom_with_the_most_spin_Å": 1.98, "neighbours": "1 Co at 1.98 Å and 3 In at 2.20 to 2.22 Å", "spin_on_each_atom": {"HSE06": 0.115, "DD-PBE0": 0.115, "r²SCAN": 0.123, "PBEsol": 0.134}, "spin_in_its_sphere_in_HSE06": {"s": 0.008, "p": 0.097}, "isotropic_a_MHz": {"HSE06": -15.6, "DD-PBE0": -15.6, "r²SCAN": -17.2, "PBEsol": -15.3}, "core's_part_of_a_in_HSE06_MHz": 3.99, "axial_b_MHz": {"HSE06": -3.7, "DD-PBE0": -3.7, "r²SCAN": -3.55, "PBEsol": -3.27}, "principal_values_in_HSE06_MHz": [-23.0, -13.1, -10.6], "axis_of_b_in_HSE06": "0.06 0.04 1.00", "quadrupole_coupling_eQVzz/h_MHz": {"HSE06": -0.91, "DD-PBE0": -0.9, "r²SCAN": -0.7, "PBEsol": -0.74}, "η_in_HSE06": 0.37}, {"nucleus": "¹⁷O", "count": 1, "place_Å": "0.05 0.03 -2.16", "from_the_nearest_atom_with_the_most_spin_Å": 2.16, "neighbours": "1 Ga at 1.88 Å, 2 Zn at 1.97 Å and 1 Co at 2.16 Å", "spin_on_each_atom": {"HSE06": 0.075, "DD-PBE0": 0.075, "r²SCAN": 0.077, "PBEsol": 0.085}, "spin_in_its_sphere_in_HSE06": {"s": 0.005, "p": 0.066}, "isotropic_a_MHz": {"HSE06": -9.46, "DD-PBE0": -9.45, "r²SCAN": -10.3, "PBEsol": -9.22}, "core's_part_of_a_in_HSE06_MHz": 2.75, "axial_b_MHz": {"HSE06": -3.92, "DD-PBE0": -3.92, "r²SCAN": -3.94, "PBEsol": -3.99}, "principal_values_in_HSE06_MHz": [-17.3, -5.69, -5.4], "axis_of_b_in_HSE06": "-0.05 -0.03 1.00", "quadrupole_coupling_eQVzz/h_MHz": {"HSE06": -2.32, "DD-PBE0": -2.32, "r²SCAN": -2.27, "PBEsol": -2.2}, "η_in_HSE06": 0.92}, {"nucleus": "⁶⁹Ga", "count": 1, "place_Å": "1.65 0.96 -2.42", "from_the_nearest_atom_with_the_most_spin_Å": 3.08, "neighbours": "5 O at 1.88 to 2.10 Å", "spin_on_each_atom": {"HSE06": -0.002, "DD-PBE0": -0.002, "r²SCAN": -0.002, "PBEsol": -0.002}, "spin_in_its_sphere_in_HSE06": {"s": -0.002, "p": -0.001}, "isotropic_a_MHz": {"HSE06": -7.93, "DD-PBE0": -7.91, "r²SCAN": -11.1, "PBEsol": -13.5}, "axial_b_MHz": {"HSE06": 0.46, "DD-PBE0": 0.46, "r²SCAN": 0.42, "PBEsol": 0.41}, "principal_values_in_HSE06_MHz": [-8.52, -8.26, -7.02], "axis_of_b_in_HSE06": "-0.50 -0.29 0.82", "quadrupole_coupling_eQVzz/h_MHz": {"HSE06": 6.12, "DD-PBE0": 6.12, "r²SCAN": 5.57, "PBEsol": 4.85}, "η_in_HSE06": 0.57}, {"nucleus": "¹¹⁵In", "count": 1, "place_Å": "1.70 0.98 3.08", "from_the_nearest_atom_with_the_most_spin_Å": 3.66, "neighbours": "6 O at 2.16 to 2.24 Å", "spin_on_each_atom": {"HSE06": 0.0, "DD-PBE0": 0.0, "r²SCAN": 0.0, "PBEsol": 0.001}, "spin_in_its_sphere_in_HSE06": {"s": -0.001, "d": 0.001}, "isotropic_a_MHz": {"HSE06": -3.67, "DD-PBE0": -3.5, "r²SCAN": -3.98, "PBEsol": -0.28}, "axial_b_MHz": {"HSE06": 0.39, "DD-PBE0": 0.39, "r²SCAN": 0.4, "PBEsol": 0.49}, "principal_values_in_HSE06_MHz": [-4.15, -3.97, -2.9], "axis_of_b_in_HSE06": "0.71 0.41 0.58", "quadrupole_coupling_eQVzz/h_MHz": {"HSE06": 190, "DD-PBE0": 190, "r²SCAN": 181, "PBEsol": 185}, "η_in_HSE06": 0.46}, {"nucleus": "⁶⁷Zn", "count": 2, "place_Å": "1.70 2.88 0.11", "from_the_nearest_atom_with_the_most_spin_Å": 3.34, "neighbours": "4 O at 1.98 to 2.01 Å", "spin_on_each_atom": {"HSE06": 0.006, "DD-PBE0": 0.006, "r²SCAN": 0.01, "PBEsol": 0.014}, "spin_in_its_sphere_in_HSE06": {"s": 0.001, "p": 0.002, "d": 0.004}, "isotropic_a_MHz": {"HSE06": 0.8, "DD-PBE0": 0.82, "r²SCAN": 1.08, "PBEsol": 1.93}, "axial_b_MHz": {"HSE06": 0.28, "DD-PBE0": 0.28, "r²SCAN": 0.37, "PBEsol": 0.45}, "principal_values_in_HSE06_MHz": [1.35, 0.65, 0.39], "axis_of_b_in_HSE06": "0.04 0.97 0.23", "quadrupole_coupling_eQVzz/h_MHz": {"HSE06": -4.6, "DD-PBE0": -4.62, "r²SCAN": -4.81, "PBEsol": -5.13}, "η_in_HSE06": 0.44}], "agreement_between_methods": {"about": "Each is against HSE06. The overlap is 1 − Σ|s − s′|/Σ(|s| + |s′|) over all atoms, and is 1 where their spins are the same. The counts and the mean are over the shells above that have a principal value of 5 MHz or more in HSE06, and the mean is of the changes' sizes, in the principal value whose axis lies nearest to that of HSE06's largest. DD-PBE0 has nearly HSE06's share of exact exchange in this host, so their agreement is little test.", "DD-PBE0": {"overlap_of_the_atoms'_spins": 1.0, "shells_with_the_same_sign_of_a": "6 of 6", "same_strongest_shell": true, "mean_change_in_the_largest_principal_value_percent": 0}, "r²SCAN": {"overlap_of_the_atoms'_spins": 0.96, "shells_with_the_same_sign_of_a": "6 of 6", "same_strongest_shell": true, "mean_change_in_the_largest_principal_value_percent": 14}, "PBEsol": {"overlap_of_the_atoms'_spins": 0.93, "shells_with_the_same_sign_of_a": "6 of 6", "same_strongest_shell": true, "mean_change_in_the_largest_principal_value_percent": 19}}, "host_crystal": {"space_group": "P2/m", "primitive_cell_Å": ["6.6346 0.0248 0.0275", "-1.6479 2.8543 0.0000", "1.6985 0.9806 8.6074"], "supercell_matrix": [[-2, -3, 1], [0, 3, -1], [-1, -3, -1]], "nearest_image_Å": 13.2}, "run_times": ["a rough start in PBEsol or PBEsol+U, an HSE06 relaxation, and the couplings in HSE06 and then in the three other methods, in VASP (168 atoms): 7,265 s on 32 vCPUs (AMD EPYC).", "a rough start in PBEsol or PBEsol+U and an HSE06 relaxation of the other state, in VASP (168 atoms): 4,759 s on 32 vCPUs (AMD EPYC)."]}